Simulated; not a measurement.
{"formula": "Ba3P2", "space_group": "P-3m1", "property": "effective masses", "method": {"name": "r²SCAN+rVV10 without spin–orbit coupling or phonons, as the bare bands' conductivity masses, averaged over each edge's carriers at 300 K", "program": "The DFT code and BoltzTraP2 26.3.1"}, "notes": ["A carrier's mass is the harmonic mean over directions.", "The distance to the next band is the least at one k-point, among the states within 0.1 eV of the edge."], "caution": "Some of these results are doubtful; see the notes after them.", "structure": {"cell": {"a": 5.444, "c": 6.86}, "sites": [["Ba", "1a", 0, 0, 0], ["Ba", "2d", "1/3", "2/3", 0.3026], ["P", "2d", "1/3", "2/3", 0.7843]], "relaxed_in": "r²SCAN+rVV10", "starting_structure": "a calculated one from the Alexandria database"}, "values": {"electron_mass_mₑ": 0.41, "electron_masses_by_direction_mₑ": {"in the ab plane": 0.41, "along c": 0.43}, "electron_density_of_states_mass_mₑ": 0.64, "effective_density_of_conduction_states_at_300_K_per_cm3": 1.3e+19, "conduction_bottom_at": "K", "distance_to_the_next_conduction_band_eV": 1.68, "hole_mass_mₑ": 0.62, "hole_masses_by_direction_mₑ": {"in the ab plane": 1.6, "along c": 0.28}, "hole_density_of_states_mass_mₑ": 0.78, "effective_density_of_valence_states_at_300_K_per_cm3": 1.7e+19, "valence_top_at": "Γ", "distance_to_the_next_valence_band_eV": 0.79}, "ground_state": {"method": "r²SCAN+rVV10", "program": "dft", "energy_above_hull_meV_per_atom": 26, "magnetic_order": "none"}, "notes_on_the_results": {"notes": ["The gap of these bands, 0.48 eV, is well under HSE06's with spin–orbit coupling, 0.82, so a light band's mass is probably too light.", "The remaining notes are on the crystal's structure and ground state.", "The crystal lies 26 meV per atom above another structure of this formula, one from the Materials Project in space group I-42d.", "In r²SCAN+rVV10, a gap as narrow as this crystal's is often half the real one, or less."], "on_the_method": {"known_error": "These bands' gap is far from HSE06's, which our tests don't cover, and a light band's mass can then be off by a factor of two or more."}}, "run_times": {"this_property": ["r²SCAN+rVV10 single point with band energies, 2 runs (5 atoms, 144 k-points): 10 s (bands at 38 k-points) and 11 s (bands at 118 k-points) on 4 vCPUs (AMD EPYC).", "r²SCAN+rVV10 single point with band energies, 4 runs (5 atoms, 144 k-points): from 7 s (bands at 175 k-points) to 9 s (bands at 320 k-points) on 16 vCPUs (AMD EPYC), summing to 30 s.", "BoltzTraP2, band interpolation and Boltzmann transport (5 atoms, 2 bands, 546 irreducible k-points): 13 s on 4 vCPUs (AMD EPYC).", "Together these used 10 vCPU-minutes."]}}